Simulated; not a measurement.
{"subject": "Diffusion of one Mn adatom at a close-packed step of Fe(110)", "series": ["Adatoms at a close-packed step of Fe(110), in which the adatom changes", "Mn adatoms at a close-packed step of metals' bcc (110) faces, in which the substrate's metal changes"], "substrate": "The cell has Fe₈₀ and one adatom, in 9.91 × 10.70 Å at 90°, and is 24.0 Å high. It was cut from the bcc crystal (a = 2.861 Å in RPBE), with close-packed rows along x, and its lowest 40 atoms are held. The slab is the vicinal (5 4 1) face, whose straight steps have no kinks and lie only four or five rows apart. In RPBE the slab's moments of over 0.3 μB are all parallel. The clean slab was relaxed in each semilocal method, also from one random shake, which found nothing lower by over 0.02 eV. No other reconstruction was tried, whatever the real face does.", "method": {"RPBE": "Plane-wave PAW in the DFT code, with a cutoff of 420 eV (the middle of a smooth one), 3 × 3 k-points centred on Γ, Gaussian smearing of 0.15 eV extrapolated to zero, and a dipole correction. Spin is collinear, with a free moment. Each site and saddle is converged to 0.03 eV/Å on DFT's own forces, and each saddle's DFT curvature along its path is negative or nearly zero, unless a doubt says otherwise. Forces had an SCF tolerance of 1e-6 eV an atom, which is looser than the default. Each energy had the default, and the program's search for lower electronic states. In a magnetic slab that search keeps the order of the slab's moments.", "r²SCAN+rVV10": "Converged in the same way at its own lattice constant (-0.2%), with a cutoff of 510 eV. Its points began at RPBE's, and it had no search of its own for other sites or paths.", "search": "The learned potential PET-OMat-S v1.0.0, corrected to this case's 33 RPBE points, proposed the structures. From 20 unlike places it found 4 sites and traced 5 paths between sites, and 1 exchange with one surface atom, of which DFT followed the lowest if it came within about 0.6 eV of the hops. Every energy here is DFT's, but which sites a saddle joins, and the stability of each point in other directions, rest on that corrected potential.", "left_out": "The energies have no zero-point or thermal part, and no spin–orbit coupling. The cell is neutral, and the surface has no defects but those named."}, "known_errors": ["Against 5 measured barriers along steps, r²SCAN+rVV10's median error is 35% (0.27 eV), and against 10 measured Ehrlich–Schwoebel barriers it is 0.15 eV (120% of their mean size), with 0.68 eV the worst. PBEsol's are 39% and 136%, and RPBE's 30% and 98%. Always guessing the median measured value would err by 18% and 0.05 eV (44%), so both miss our marks. It was noticed afterwards that one measured descent probably counts from a trap at the step's brink. Counted so, r²SCAN+rVV10's median error falls to 0.10 eV (85%), which still misses. Real steps have kinks, at which descent can be easier. On flat faces, mostly of metals, r²SCAN+rVV10's barriers have a median error of 26% against 87 measurements, which misses our mark of 20%.", "Against 26 measured adsorption energies of metal atoms, nearly all on metals, r²SCAN+rVV10's median error is 26% (0.53 eV; always guessing the measured median gives 15%), and it binds too strongly in 21. That misses our mark of 10%.", "A harder search from other starts, begun on another potential, was made for 7 random cases of this sort (1 slower one had not ended, and may do worse). It changed none of 27 barriers by over 0.03 eV, and 1 more had a value in only one of the searches. Rearranged structures are only met by chance, and it met one over 0.1 eV below the usual search's lowest in none of those cases.", "In 4 random cases at steps, one more layer with a finer k-mesh and more vacuum changed barriers by a mean of 0.02 eV (4% of their mean size) and at most 0.05 eV, and adsorption energies by a mean of 0.01 eV (1% or less of their mean size) and at most 0.01 eV. It changed one case's Ehrlich–Schwoebel barriers by more, from +0.09 to -0.06 eV by a hop, and from -0.07 to -0.16 by exchange. Wider terraces weren't tried. "], "meanings": "An adsorption energy is from the clean slab and the free atom, and is negative where the atom binds. The terrace's hop runs along the step, between the first and second rows behind the edge's own. A barrier for descending counts from the lowest site at the brink, or from the terrace's if the brink has none. An Ehrlich–Schwoebel barrier is the descent's saddle less that of the terrace's hop. In an exchange the adatom takes the place of an atom of the edge, and pushes it out to the step's foot. Exchange on the terrace and along the foot isn't covered, though on some (100) faces it is the terrace's easier move.", "energies_eV": {"barrier for hopping on the terrace": {"RPBE": 0.118, "r²SCAN+rVV10": 0.276}, "barrier for hopping along the step's foot": {"RPBE": 0.134, "r²SCAN+rVV10": 0.135}, "barrier for descending by a hop": {"RPBE": 0.679, "r²SCAN+rVV10": 0.886}, "Ehrlich–Schwoebel barrier, by a hop": {"RPBE": 0.754, "r²SCAN+rVV10": 0.943}, "barrier for descending by exchange": {"RPBE": 0.288, "r²SCAN+rVV10": 0.445}, "Ehrlich–Schwoebel barrier, by exchange": {"RPBE": 0.363, "r²SCAN+rVV10": 0.502}, "energy at the step's foot, from the terrace": {"RPBE": -0.438, "r²SCAN+rVV10": -0.221}, "adsorption energy at the step's foot": {"RPBE": -3.308, "r²SCAN+rVV10": -3.545}}, "rates_per_second": {"about": "At 25, 100, 250 and 400 °C, for crossing one copy of that saddle from the site that its barrier counts from, by transition-state theory with no tunnelling or recrossing. Every method takes RPBE's prefactors, which treat the adatom alone, on a held slab, as a quantum harmonic oscillator. The prefactors haven't been checked against measurements, and an error of 0.1 eV in a barrier changes a rate 49-fold at 25 °C and 5.6-fold at 400 °C.", "hopping on the terrace": {"prefactor": "1.7e12, 1.7e12, 1.7e12, 1.7e12 (from vibrations of 1.6, 2.5 and 5.0 THz at the site, and 2.2 and 5.2 THz across the saddle)", "RPBE": "1.7e10, 4.3e10, 1.2e11, 2.2e11", "r²SCAN+rVV10": "3.6e7, 3.1e8, 3.7e9, 1.4e10"}, "hopping along the step's foot": {"prefactor": "2.1e12, 2.1e12, 2.1e12, 2.1e12 (from vibrations of 2.0, 3.7 and 4.7 THz at the site, and 3.5 and 4.9 THz across the saddle)", "RPBE": "1.1e10, 3.2e10, 1.1e11, 2.0e11", "r²SCAN+rVV10": "1.1e10, 3.1e10, 1.0e11, 2.0e11"}, "descending by a hop": {"prefactor": "1.7e12, 1.7e12, 1.7e12, 1.7e12 (from vibrations of 1.5, 2.3 and 5.1 THz at the site, and 2.2 and 4.9 THz across the saddle)", "RPBE": "5.7e0, 1.1e3, 4.9e5, 1.4e7", "r²SCAN+rVV10": "1.8e-3, 1.8e0, 5.0e3, 4.0e5"}, "descending by exchange": {"prefactor": "1.7e12, 1.7e12, 1.7e12, 1.7e12 (assumed to be that for hopping on the terrace, so these rates may be tenfold off or more)", "RPBE": "2.3e7, 2.2e8, 2.8e9, 1.2e10", "r²SCAN+rVV10": "5.1e4, 1.6e6, 8.7e7, 7.8e8"}}, "sites_and_saddles_in_RPBE": {"terrace site": {"nearest_neighbours_A": "1 Fe at 2.37, 1 Fe at 2.42, 1 Fe at 2.64, 1 Fe at 2.70", "distance_beyond_the_edge's_row_A": -3.57, "height_over_the_edge's_row_A": 1.87, "most_displaced_atom_of_the_slab": "Fe, by 0.10 Å", "adatom's_Bader_charge_e": 0.32, "adatom's_Hirshfeld_moment_muB_along_the_top_layer's": -4.22, "change_in_the_work_function_eV": -0.4, "atoms_around_the_adatom_A": "Mn 0.00 0.00 0.00; Fe 0.87 0.78 -2.06; Fe -0.85 -1.63 -1.58; Fe -1.61 0.71 -1.97; Fe 1.63 -1.52 -1.53; Fe 0.00 3.05 -2.35; Fe -0.01 -0.78 -3.77; Fe 3.30 0.75 -1.96; Fe -3.28 -1.58 -1.51; Fe 0.10 -3.83 -1.14"}, "saddle on the terrace": {"energy_over_the_terrace_site_eV": 0.118, "nearest_neighbours_A": "1 Fe at 2.31, 1 Fe at 2.37", "distance_beyond_the_edge's_row_A": -3.57, "height_over_the_edge's_row_A": 1.92, "most_displaced_atom_of_the_slab": "Fe, by 0.12 Å", "adatom's_Bader_charge_e": 0.33, "adatom's_Hirshfeld_moment_muB_along_the_top_layer's": -4.3, "change_in_the_work_function_eV": -0.43, "adatom's_rough_share_of_the_motion_along_the_path": 0.97, "atoms_around_the_adatom_A": "Mn 0.00 0.00 0.00; Fe -0.40 0.74 -2.15; Fe 0.47 -1.61 -1.67; Fe 2.05 0.73 -1.98; Fe -1.98 -1.56 -1.53; Fe -2.85 0.73 -2.00; Fe 2.92 -1.57 -1.56; Fe -1.22 3.03 -2.41; Fe 1.26 3.04 -2.40; Fe -1.23 -0.79 -3.83; Fe 1.27 -0.79 -3.83; Fe -1.10 -3.85 -1.21"}, "site at the brink": {"energy_over_the_terrace_site_eV": 0.193, "nearest_neighbours_A": "1 Fe at 2.33, 1 Fe at 2.53, 1 Fe at 2.57", "distance_beyond_the_edge's_row_A": -1.45, "height_over_the_edge's_row_A": 1.9, "most_displaced_atom_of_the_slab": "Fe, by 0.13 Å", "adatom's_Bader_charge_e": 0.3, "adatom's_Hirshfeld_moment_muB_along_the_top_layer's": -4.29, "change_in_the_work_function_eV": -0.36, "atoms_around_the_adatom_A": "Mn 0.00 0.00 0.00; Fe 0.90 0.55 -2.07; Fe -0.72 -1.81 -1.61; Fe -1.58 0.49 -1.96; Fe 1.73 -1.67 -1.56; Fe 0.03 2.81 -2.37; Fe 0.03 -1.01 -3.77; Fe 3.35 0.51 -1.95; Fe -3.16 -1.76 -1.56"}, "saddle of the descent by a hop": {"energy_over_the_terrace_site_eV": 0.872, "nearest_neighbours_A": "1 Fe at 2.27, 1 Fe at 2.47", "distance_beyond_the_edge's_row_A": 0.93, "height_over_the_edge's_row_A": 1.67, "most_displaced_atom_of_the_slab": "Fe, by 0.15 Å", "adatom's_Bader_charge_e": 0.3, "adatom's_Hirshfeld_moment_muB_along_the_top_layer's": -4.44, "change_in_the_work_function_eV": -0.44, "adatom's_rough_share_of_the_motion_along_the_path": 0.97, "atoms_around_the_adatom_A": "Mn 0.00 0.00 0.00; Fe -0.95 0.67 -1.95; Fe 1.54 0.61 -1.83; Fe 0.55 -0.94 -3.48; Fe 0.64 2.89 -2.18; Fe -3.35 0.59 -1.77; Fe -1.85 2.91 -2.20; Fe -1.93 -0.93 -3.50"}, "saddle of the descent by exchange": {"energy_over_the_terrace_site_eV": 0.481, "nearest_neighbours_A": "1 Fe at 2.40, 1 Fe at 2.44, 1 Fe at 2.48, 1 Fe at 2.80", "distance_beyond_the_edge's_row_A": -0.96, "height_over_the_edge's_row_A": 1.54, "most_displaced_atom_of_the_slab": "Fe, by 0.91 Å, with its neighbours 1 Fe at 2.31, 1 Fe at 2.41, 1 Mn at 2.44, 1 Fe at 2.50, 1 Fe at 2.57 Å", "adatom's_Bader_charge_e": 0.27, "adatom's_Hirshfeld_moment_muB_along_the_top_layer's": -4.13, "change_in_the_work_function_eV": -0.21, "adatom's_rough_share_of_the_motion_along_the_path": 0.22, "atoms_around_the_adatom_A": "Mn 0.00 0.00 0.00; Fe -1.15 1.09 -1.80; Fe -0.10 -2.12 -1.20; Fe 1.35 1.13 -1.75; Fe 2.20 -1.14 -1.31; Fe -2.49 -1.17 -1.30; Fe 0.46 -0.49 -3.41; Fe 0.47 3.37 -2.13; Fe -2.01 -0.45 -3.53; Fe -3.60 1.06 -1.70"}, "site at the step's foot": {"energy_over_the_terrace_site_eV": -0.438, "nearest_neighbours_A": "2 Fe at 2.43, 1 Fe at 2.55, 1 Fe at 2.72, 1 Fe at 2.74", "distance_beyond_the_edge's_row_A": 2.37, "height_over_the_edge's_row_A": -0.05, "most_displaced_atom_of_the_slab": "Fe, by 0.12 Å", "adatom's_Bader_charge_e": 0.33, "adatom's_Hirshfeld_moment_muB_along_the_top_layer's": -4.07, "change_in_the_work_function_eV": -0.12, "atoms_around_the_adatom_A": "Mn 0.00 0.00 0.00; Fe 0.84 0.83 -2.12; Fe -0.83 -1.53 -1.70; Fe -0.69 2.42 -0.38; Fe 1.64 -1.44 -1.62; Fe -1.66 0.80 -2.02; Fe 1.74 2.31 -0.41; Fe -3.28 -1.46 -1.60; Fe 0.03 -3.75 -1.19; Fe 0.01 -0.69 -3.88; Fe -3.16 2.34 -0.38; Fe 3.28 0.82 -2.07; Fe 0.04 3.13 -2.57"}, "saddle along the step's foot": {"energy_over_the_terrace_site_eV": -0.304, "nearest_neighbours_A": "1 Fe at 2.37, 1 Fe at 2.42, 1 Fe at 2.53", "distance_beyond_the_edge's_row_A": 2.42, "height_over_the_edge's_row_A": 0.02, "most_displaced_atom_of_the_slab": "Fe, by 0.13 Å", "adatom's_Bader_charge_e": 0.36, "adatom's_Hirshfeld_moment_muB_along_the_top_layer's": -4.14, "change_in_the_work_function_eV": -0.16, "adatom's_rough_share_of_the_motion_along_the_path": 0.97, "atoms_around_the_adatom_A": "Mn 0.00 0.00 0.00; Fe 0.41 -1.47 -1.82; Fe -0.50 0.85 -2.21; Fe 0.51 2.42 -0.51; Fe -2.05 -1.41 -1.66; Fe 1.97 0.83 -2.11; Fe -1.92 2.33 -0.45; Fe 2.85 -1.44 -1.67; Fe -2.96 0.84 -2.15; Fe 2.97 2.38 -0.45; Fe 1.23 -3.71 -1.28; Fe -1.24 -3.73 -1.28"}}, "clean_surface": {"work_function_eV": {"RPBE": 4.31, "r²SCAN+rVV10": 4.61}, "largest_Hirshfeld_moment_of_an_atom_muB": {"RPBE": 3.01, "r²SCAN+rVV10": 3.13}}, "free_atom": {"moment_muB": {"RPBE": 5.0, "r²SCAN+rVV10": 5.0}}, "run_times": ["r²SCAN+rVV10 relaxation of a bulk metal in the DFT code (1 atoms): 10 s on 8 vCPUs (AMD EPYC).", "r²SCAN+rVV10 relaxation of a clean slab (80 atoms): 50 s on one H100.", "RPBE relaxation of a bulk metal in the DFT code (1 atoms): 7 s on 8 vCPUs (AMD EPYC).", "RPBE relaxation of a clean slab, 2 runs (80 atoms): 13 to 34 s each on one H100.", "search for sites and paths on the learned potential PET-OMat-S v1.0.0 (81 atoms): 137 s on 8 vCPUs (Intel Xeon).", "RPBE single points that steer the search in the DFT code, 7 runs (81 atoms): 16 to 32 s each on one H100.", "search for sites and paths on the learned potential PET-OMat-S v1.0.0, corrected to the DFT points so far, 3 runs (81 atoms): 138 to 408 s each on 8 vCPUs (Intel Xeon).", "RPBE points that settle a minimum, and its search for lower states, in the DFT code, 3 runs (81 atoms): 31 to 39 s each on one H100.", "RPBE points that settle a saddle, and its search for lower states, in the DFT code, 4 runs (81 atoms): 40 to 57 s each on one H100.", "RPBE single point of a clean slab, with the search for lower states, in the DFT code (80 atoms): 22 s on one H100.", "RPBE states of a free atom in the DFT code (1 atoms): 13 s on 8 vCPUs (AMD EPYC).", "RPBE single points for the adatom's vibrations in the DFT code, 6 runs (81 atoms): 31 to 44 s each on one H100.", "r²SCAN+rVV10 single point of a clean slab, with the search for lower states, in the DFT code (80 atoms): 30 s on one H100.", "r²SCAN+rVV10 states of a free atom in the DFT code (1 atoms): 39 s on 8 vCPUs (AMD EPYC).", "r²SCAN+rVV10 points that settle a minimum, and its search for lower states, in the DFT code, 3 runs (81 atoms): 54 to 79 s each on one H100.", "r²SCAN+rVV10 points that settle a saddle, and its search for lower states, in the DFT code, 4 runs (81 atoms): 60 to 90 s each on one H100."]}